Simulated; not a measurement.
{"formula": "Fe4Co3", "space_group": "R-3m", "property": "plasma frequency and Fermi velocity", "method": {"name": "r²SCAN", "program": "The DFT code and BoltzTraP2 26.3.1", "known_error": "In our tests on 28 metals, its plasma frequencies missed the measured ones by 13% in the median and were mostly too high, most of all in the magnets Fe and FeSn, at 1.7 and 2.6 times the measured."}, "notes": ["BoltzTraP2 interpolated the bands from 1887 irreducible k-points. The sums over the Fermi surface are at 300 K, without spin–orbit coupling. The plasma frequency is Drude's, unscreened. All electrons are taken to have one mean free path λ, which isn't calculated. Correlations that make electrons heavier are left out.", "These are the figures of the magnetic order that is given, and can change much with that order.", "The remaining notes are on the crystal's structure and ground state.", "r²SCAN puts the magnetic metals Cr, Fe and Co too low in energy beside many of their compounds, so one that has been made can seem unstable, most of all where that element is among its competing phases.", "r²SCAN can give a metal moments that are too large, or that the real one lacks, and can choose the wrong order."], "caution": "The crystal's structure or ground state is in some doubt; see the notes after the results.", "structure": {"cell": {"a": 4.01, "c": 17.213}, "sites": [["Fe", "6c", 0, 0, 0.1411], ["Fe", "6c", 0, 0, 0.2861], ["Co", "3a", 0, 0, 0], ["Co", "6c", 0, 0, 0.4281]], "relaxed_in": "r²SCAN", "starting_structure": "a calculated one from the Alexandria database"}, "values": {"plasma_frequency_eV": 6.5, "rms_fermi_velocity_1e5_m_per_s": 6.68, "resistivity_times_mean_free_path_1e-16_ohm_m2": 10.1, "lowest_plasma_frequency_eV": 6.3, "highest_plasma_frequency_eV": 6.59, "resistivity_times_mean_free_path_along_best_axis_1e-16_ohm_m2": 9.58, "resistivity_times_mean_free_path_along_worst_axis_1e-16_ohm_m2": 11.4, "spin_polarisation_of_current_percent": 79}, "ground_state": {"method": "r²SCAN", "program": "dft", "energy_above_hull_meV_per_atom": 26, "magnetic_order": "ferromagnetic"}, "notes_on_the_results": {"notes": ["The plasma frequency is 6.59 eV in the ab plane and 6.30 along c, with a root mean square of 6.50.", "The resistivity times λ is 9.58 × 10⁻¹⁶ Ω m² in the ab plane and 11.4 along c, with a harmonic mean of 10.1.", "The mean plasma frequency is 6.15 eV for the majority spin and 2.09 eV for the minority spin, which add in squares. In these sums the two spins have 0.13 and 0.28 states per eV and atom, with root-mean-square velocities of 11.1 and 2.61 × 10⁵ m/s. With one relaxation time, the current's spin polarisation is 79%, in favour of the majority spin.", "The remaining notes are on the crystal's structure and ground state.", "Another structure of this formula, one from Alexandria in space group I4/mmm, lies 20 meV per atom below the crystal."]}, "run_times": {"this_property": ["r²SCAN single point with band energies, 11 runs (7 atoms, 1,323 k-points, spin-polarised): from 15 s (bands at 264 k-points) to 23 s (bands at 393 k-points) on 16 vCPUs (AMD EPYC), summing to 3.4 min.", "BoltzTraP2, band interpolation and Boltzmann transport, 4 runs (7 atoms, 8 bands): from 15 s (133 irreducible k-points) to 32 s (1,887 irreducible k-points) on 4 vCPUs (AMD EPYC), summing to 80 s.", "Together these used 60 vCPU-minutes."]}}